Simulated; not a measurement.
{"film": "amorphous In₂O₃", "guest": "Ga", "charge": "+3", "method": "Plane-wave PAW DFT in our DFT code, at Γ, in fixed periodic cells with one added atom of the guest. Many starts were proposed by a learned potential, and r²SCAN found every structure here, with a cutoff of 330 eV, coarse grids and a held total spin. Energies are single points at those structures, with a free spin and the program's search for lower electronic states, in r²SCAN, r²SCAN+rVV10 and PBEsol at 570 eV, and in HSE06 and DD-PBE0 at 510 eV. (The cutoffs are smooth, and the program's warnings quote their upper ends, 10% higher.) Another method may prefer another site, spin or path than r²SCAN's. DD-PBE0 is PBE0 with 1/ε∞ of exact exchange, here 0.23. A full shell with a wide gap was tested for a magnetic state only in r²SCAN. There is no spin–orbit coupling, and no thermal or zero-point term. A cell's highest filled and lowest empty Kohn–Sham levels are given where they lie at the guest, shifted for its images, which can put them outside the gap.", "cells": "The film is modelled by 6 periodic cells, with no surface, which were chosen from 8 for a low energy and a wide gap. First the learned potential PET-MAD-S 1.6 quenched them from the melt at a median rate of about 60 K/ps, with springs to keep hot anions from pairing. r²SCAN, in an earlier build of our DFT code, then aged each by keeping whichever of over 100 local disturbances lowered it, and r²SCAN+rVV10 relaxed it to zero stress. This record uses 2 of them.", "check_against_measurements": "This film and charge haven't been checked. In the method's main check, which it missed, singly charged ions' barriers in SiO₂ and As₂Se₃ were about a quarter too low. Six looser comparisons were from 56% too low to 31% too high, and four disputed or doubtful measurements were missed by factors of 2 to 9.", "known_errors": "Cells' barriers scatter by a median 21% of their mean. A missed chain leaves a barrier too high, and a missed site too low. Searched twice as hard from another seed, 11 barriers under 2.8 eV moved by a mean of 7% (37% at worst). Higher ones are usually too high: 11 moved by a mean of 12% (39% at worst), mostly downwards. The RPA, at r²SCAN's structures, differed from 113 full shells' barriers by a mean of 4%, and VASP's r²SCAN from 14 barriers by 1%. In cells four times as large, 9 barriers at charge +1 moved by a mean of 1.4%, and 3 other saddles weren't found again. Real films have rarer and deeper traps, and other defects, than a few small cells do.", "film_alone": {"atoms_in_a_cell": {"In": 42, "O": 63}, "density_g_per_cm3": 7.13, "r²SCAN_permittivity_at_Γ_as_a_median_of_three_cells": {"static": 15.25, "optical": 4.4}, "gap_at_Γ_eV": {"r²SCAN": 1.14, "r²SCAN+rVV10": 1.1, "PBEsol": 0.56, "HSE06": 2.1, "DD-PBE0": 2.64}}, "definitions": "A cell's barrier is the highest top on the lowest chain of hops found that takes the guest from its lowest site to a site at least 10 Å away, and counts from the lowest site. The search, in r²SCAN, pulled the guest from the low sites in many directions, ran elastic bands between some of them, converged the saddles that mattered, and relaxed to both sides of each. The other methods were run only at the first site and r²SCAN's one or two highest tops, so they can miss their own highest. It's that atom's own barrier, with no field and no other defect. The charge is the whole cell's, and the barrier has no correction for its images. The film's strain energy is that of its atoms as they stand, with the guest taken away, over the untouched film. Its lasting change compares the last site with the first, each emptied and relaxed. Two of the film's atoms count as bonded up to 0.33 Å over their covalent radii's sum, unless both are Si, Ge, B or P and they share two or more N, O or C neighbours. A bond is listed as broken or made only if their distance also changes by over 0.5 Å, and a metal's contacts with metals, Si or Ge aren't listed.", "this_charge's_mean_energy_over_the_stablest_at_mid-gap_eV": {"r²SCAN": 0.0, "HSE06": 0.0}, "mean_barrier_eV": {"r²SCAN+rVV10": 2.54, "PBEsol": 2.38, "HSE06": 2.42, "DD-PBE0": 2.44}, "methods_spread_percent_of_r²SCAN's": 6, "methods_agree_on_the_cells'_order": true, "rates": {"about": "log₁₀ of the rate a second of such a move, from each method's mean barrier, with an assumed prefactor of 10¹³ a second, no field, and the film and the charge unchanged. An error of 0.2 eV is 1.5 powers of ten at 400 °C.", "100 °C": {"r²SCAN": -21.0, "r²SCAN+rVV10": -21.3, "PBEsol": -19.1, "HSE06": -19.7, "DD-PBE0": -20.0, "r²SCAN's_slowest_and_fastest_cells": [-27.9, -14.2]}, "400 °C": {"r²SCAN": -5.9, "r²SCAN+rVV10": -6.0, "PBEsol": -4.8, "HSE06": -5.1, "DD-PBE0": -5.3, "r²SCAN's_slowest_and_fastest_cells": [-9.7, -2.1]}}, "by_cell": {"cell 1": {"search": "5 paths that a learned potential proposed, 179 pulls and 16 bands met 146 sites and 31 converged saddles, in 7,826 force calls, of which the last 3,913 gained little or nothing.", "barrier_eV": {"r²SCAN": 2.01, "r²SCAN+rVV10": 2.05, "PBEsol": 1.87, "HSE06": 1.73, "DD-PBE0": 1.76}, "r²SCAN": {"lowest_site": {"film's_bonds_changed": {"broken": {"In–O": 11}, "made": {"In–O": 9}}, "neighbours_Å": "O 1.87, O 1.88, O 1.96, O 1.97, O 1.99", "guest's_Bader_charge_e": 1.95, "cell's_moment_μB": 0, "film's_strain_energy_eV": 5.58, "atoms_within_3.6_Å_of_the_guest_xyz": "O 1.54 -0.77 0.74; O -0.16 0.59 -1.78; O -1.76 0.67 0.54; O 0.77 1.75 0.48; O -0.61 -1.88 -0.19; In -2.58 -1.35 0.25; In 0.61 -2.47 1.64; In -2.16 1.34 -1.71; In 2.35 1.00 1.73; O -0.98 -1.30 2.64; In -0.84 2.90 1.00; In 1.06 2.53 -1.64; In 3.10 -0.82 -0.70; O 2.02 -1.68 -2.25; O -1.03 3.21 -1.06; In 0.76 -0.34 -3.45; O -3.05 -0.66 -1.77"}, "highest_top": {"distance_from_the_lowest_site_Å": 5.3, "film's_bonds_changed_since_then": {"broken": {"In–O": 13}, "made": {"In–O": 13}}, "neighbours_Å": "O 1.77, O 1.79, O 1.81", "guest's_Bader_charge_e": 1.8, "cell's_moment_μB": 0, "film's_strain_energy_eV": 5.67, "atoms_within_3.6_Å_of_the_guest_xyz": "O -1.63 0.01 -0.68; O 0.42 -0.12 1.73; O 1.43 0.03 -1.10; O 0.16 2.60 -0.53; O 0.22 -2.68 -0.14; In -0.81 1.52 -2.11; In 2.66 0.21 0.66; In -0.56 -2.20 1.81; In 0.28 -2.15 -2.19; O -0.67 -0.55 -3.04; O -2.42 -1.07 1.86; O -2.06 2.04 1.53; In -0.58 1.45 2.99; In -3.26 0.51 0.71"}, "hops": [{"top_eV": 1.67, "neighbours_at_the_top_Å": "O 1.76, O 1.77, O 1.82, In 3.07", "next_site_eV": 0.26, "neighbours_there_Å": "O 1.89, O 1.91, O 1.92, O 1.99, O 1.99", "guest_moves_Å": 2.9, "film's_largest_move_Å": 2.3, "lesser_sites_passed": 2}, {"top_eV": 1.49, "neighbours_at_the_top_Å": "O 1.76, O 1.79, O 1.80, O 2.46", "next_site_eV": 0.82, "neighbours_there_Å": "O 1.79, O 1.81, O 1.86, O 1.87", "guest_moves_Å": 2.7, "film's_largest_move_Å": 1.9, "lesser_sites_passed": 2}, {"top_eV": 1.3, "neighbours_at_the_top_Å": "O 1.76, O 1.83, O 1.84, O 2.14, O 2.42", "next_site_eV": 0.3, "neighbours_there_Å": "O 1.81, O 1.84, O 1.85, O 1.86", "guest_moves_Å": 1.1, "film's_largest_move_Å": 0.9}, {"top_eV": 1.48, "neighbours_at_the_top_Å": "O 1.84, O 1.87, O 1.96, O 1.99, O 2.36, In 2.59", "next_site_eV": 0.96, "neighbours_there_Å": "O 1.81, O 1.85, O 1.85, O 1.87", "guest_moves_Å": 2.2, "film's_largest_move_Å": 0.7, "lesser_sites_passed": 1}, {"top_eV": 2.01, "neighbours_at_the_top_Å": "O 1.77, O 1.79, O 1.81", "next_site_eV": 1.09, "neighbours_there_Å": "O 1.84, O 1.84, O 1.86, O 1.91", "guest_moves_Å": 1.6, "film's_largest_move_Å": 0.9}, {"top_eV": 1.8, "neighbours_at_the_top_Å": "O 1.83, O 1.84, O 1.95, O 1.97, In 2.58", "next_site_eV": 0.45, "neighbours_there_Å": "O 1.82, O 1.83, O 1.92, O 2.00, O 2.23", "guest_moves_Å": 4.8, "film's_largest_move_Å": 1.1, "lesser_sites_passed": 5}], "film's_bonds_changed_at_the_end": {"broken": {"In–O": 13}, "made": {"In–O": 12}}, "lasting_change_in_the_film_eV": 0.0}}, "cell 2": {"search": "4 paths that a learned potential proposed, 217 pulls and 16 bands met 129 sites and 15 converged saddles, in 8,966 force calls, of which the last 4,841 gained little or nothing.", "barrier_eV": {"PBEsol": 2.9, "HSE06": 3.11, "DD-PBE0": 3.11}, "r²SCAN": {"lowest_site": {"film's_bonds_changed": {"broken": {"In–O": 3}, "made": {"In–O": 1}}, "neighbours_Å": "O 1.85, O 1.85, O 1.86, O 1.87", "guest's_Bader_charge_e": 1.9, "cell's_moment_μB": 0, "film's_strain_energy_eV": 4.36, "atoms_within_3.6_Å_of_the_guest_xyz": "O -1.39 0.97 0.73; O -0.06 -1.47 1.13; O -0.04 -0.66 -1.74; O 1.48 1.09 0.37; In -2.17 -0.82 1.70; O 2.54 -1.54 0.14; O -2.68 -1.47 -0.36; In 1.18 2.73 -0.98; O -0.56 2.30 -2.08; In 1.86 -1.41 2.11; In -2.30 2.25 -0.73; In -2.08 -1.10 -2.39; In 3.17 0.01 -1.09; In 1.59 -2.86 -1.04; In 0.24 0.76 -3.37; O 2.16 1.45 -2.35"}, "highest_top": {"distance_from_the_lowest_site_Å": 1.7, "film's_bonds_changed_since_then": {"broken": {"In–O": 10}, "made": {"In–O": 14}}, "neighbours_Å": "O 1.75, O 1.77, O 1.79", "guest's_Bader_charge_e": 1.85, "cell's_moment_μB": 0, "film's_strain_energy_eV": 5.92}, "hops": [{"neighbours_at_the_top_Å": "O 1.75, O 1.77, O 1.79", "next_site_eV": 1.08, "neighbours_there_Å": "O 1.88, O 1.88, O 1.92, O 1.95, O 1.98", "guest_moves_Å": 3.8, "film's_largest_move_Å": 2.9, "lesser_sites_passed": 3}, {"top_eV": 2.23, "neighbours_at_the_top_Å": "O 1.83, O 1.84, O 1.87, O 1.92, O 2.28", "next_site_eV": 1.26, "neighbours_there_Å": "O 1.80, O 1.84, O 1.85, O 1.86", "guest_moves_Å": 0.5, "film's_largest_move_Å": 2.0, "lesser_sites_passed": 1}, {"top_eV": 2.37, "neighbours_at_the_top_Å": "O 1.76, O 1.78, O 1.81", "next_site_eV": 0.91, "neighbours_there_Å": "O 1.87, O 1.90, O 1.98, O 1.99, O 2.00", "guest_moves_Å": 2.3, "film's_largest_move_Å": 1.3, "lesser_sites_passed": 2}, {"top_eV": 1.6, "neighbours_at_the_top_Å": "O 1.78, O 1.79, O 1.84", "next_site_eV": 0.54, "neighbours_there_Å": "O 1.89, O 1.89, O 1.89, O 2.00, O 2.15", "guest_moves_Å": 2.8, "film's_largest_move_Å": 1.2, "lesser_sites_passed": 2}, {"top_eV": 2.31, "neighbours_at_the_top_Å": "O 1.85, O 1.86, O 1.93, O 1.99", "next_site_eV": 1.21, "neighbours_there_Å": "O 1.88, O 1.92, O 1.94, O 1.98, O 2.07", "guest_moves_Å": 2.0, "film's_largest_move_Å": 1.7, "lesser_sites_passed": 1}, {"top_eV": 2.18, "neighbours_at_the_top_Å": "O 1.82, O 1.88, O 1.89, O 1.96", "next_site_eV": 1.78, "neighbours_there_Å": "O 1.88, O 1.92, O 1.93, O 2.05, O 2.06", "guest_moves_Å": 2.6, "film's_largest_move_Å": 1.3, "lesser_sites_passed": 4}], "film's_bonds_changed_at_the_end": {"broken": {"In–O": 5}, "made": {"In–O": 5}}, "lasting_change_in_the_film_eV": 0.0}}}, "run_times": ["further relaxations at one charge, in r²SCAN at the searches' cutoff, in our DFT code, 2 runs (106 atoms): 1,322 to 1,613 s each on 8 vCPUs (AMD EPYC 9755).", "a stretch of the search for hops, in r²SCAN at the searches' cutoff, in our DFT code, 4 runs (106 atoms): 3,629 to 6,012 s each on 16 vCPUs (AMD EPYC, Intel Xeon 6975P-C).", "searches for saddles and their ends with a learned potential, and not DFT, 4 runs (106 atoms): 578 to 681 s each on one shared H100.", "saddles from proposed paths, in r²SCAN at the searches' cutoff, in our DFT code, 2 runs (106 atoms): 1,735 to 2,964 s each on 8 vCPUs (AMD EPYC, Intel Xeon).", "bands that could complete a lower chain, in r²SCAN at the searches' cutoff, in our DFT code, 2 runs (106 atoms): 30 to 44 s each on one H100.", "single points in r²SCAN, with the search for lower states, in our DFT code, 6 runs (105 to 106 atoms): 251 to 1,024 s each on 8 vCPUs (AMD EPYC, AMD EPYC 9755, Intel Xeon).", "single points in r²SCAN, then r²SCAN+rVV10, then PBEsol, with the search for lower states, in our DFT code, 4 runs (106 atoms): 117 to 228 s each on 8 vCPUs (AMD EPYC, AMD EPYC 9755, Intel Xeon).", "single points in HSE06, then DD-PBE0, with the search for lower states, in our DFT code, 4 runs (106 atoms): 27 to 38 s each on one H100.", "relaxations of the film with the guest taken out, in r²SCAN at the searches' cutoff, in our DFT code, 2 runs (105 atoms): 319 to 320 s each on 4 vCPUs (AMD EPYC 9755)."]}